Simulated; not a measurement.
{"formula": "GdVO4", "space_group": "I4_1/amd", "property": "Bader charges", "method": {"name": "r²SCAN, with Bader's analysis of the density", "program": "our DFT code", "known_error": "In our tests on over 100 crystals, our DFT code's and VASP's mean charges of an element differed by 0.01 e in the median, and by about 0.3 e at most, in perchlorates, where our DFT code's match a calculation with all the electrons."}, "notes": ["A Bader charge is not an oxidation state: in a salt it's usually smaller, and in an alloy it also counts how the atoms share the space.", "Our own script averages the atoms' charges, and gives any maximum of the density on a bond between two like atoms of a non-metal or metalloid to those atoms.", "The remaining notes are on the crystal's structure and ground state.", "In a wide-gap oxide of Ti, V, Nb, Ta, Mo or W, the gap in r²SCAN is typically 0 to 15% below the measured edge of absorption, by our tests.", "r²SCAN can choose the wrong magnetic order, or give one to a crystal that really has none."], "values": {"mean_charges_e": {"Gd": 2.25, "V": 2.27, "O": -1.13}, "mean_basin_volumes_Å3": {"Gd": 13.9, "V": 7.5, "O": 15.3}}, "structure": {"origin_choice": 2, "cell": {"a": 7.215, "c": 6.34}, "sites": [["Gd", "4a", 0, 0.75, 0.125], ["V", "4b", 0, 0.25, 0.375], ["O", "16h", 0, 0.0677, 0.2032]], "relaxed_in": "r²SCAN", "starting_structure": "a measured one from the Crystallography Open Database"}, "ground_state": {"method": "r²SCAN", "program": "our DFT code", "energy_above_hull_meV_per_atom": 0, "magnetic_order": "antiferromagnetic"}, "run_times": {"this_property": ["Our DFT code, r²SCAN single point with Bader charges (12 atoms, 6×6×6 k-mesh, spin-polarised): 26 s on 4 vCPUs (AMD EPYC)."]}}